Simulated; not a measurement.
{"formula": "RbLiSbCl6", "space_group": "P312", "property": "band gap", "method": {"name": "HSE06, without phonons or spin–orbit coupling, but for the values that name the coupling", "program": "dft", "known_error": "We have no test on such magnets, and in our tests on 44 magnetic insulators of 3d metals HSE06 missed the measured gap by 0.7 eV on average."}, "notes": ["Whether the gap is direct is judged in the zone of the magnetic cell, which is twice as large as the crystal's primitive cell and folds its bands.", "That is with the moments along c, and is only an estimate, since a magnet's band edges may be other states in the two methods.", "The remaining notes are on the crystal's structure and ground state.", "r²SCAN+rVV10 can choose the wrong magnetic order, or give one to a crystal that really has none."], "caution": "The crystal's structure or ground state is in some doubt; see the notes after the results.", "values": {"band_gap_eV": 0.89, "gap_type": "indirect", "least_direct_gap_eV": 1.01, "band_gap_with_spin_orbit_eV": 0.89, "sizes_of_the_largest_moments_within_atomic_spheres_μB": {"Sb": 0.19, "Cl": 0.11}}, "structure": {"cell": {"a": 6.543, "c": 7.237}, "sites": [["Rb", "1a", 0, 0, 0], ["Li", "1d", "1/3", "2/3", 0.5], ["Sb", "1f", "2/3", "1/3", 0.5], ["Cl", "6l", 0.369, 0.0027, 0.7007]], "relaxed_in": "r²SCAN+rVV10", "starting_structure": "a calculated one from the Alexandria database"}, "ground_state": {"method": "r²SCAN+rVV10", "program": "dft", "energy_above_hull_meV_per_atom": 79, "band_gap_eV": 0.36, "band_gap_with_spin_orbit_eV": 0.35, "magnetic_order": "antiferromagnetic", "kind_of_order_is_decided_in_this_method": false}, "notes_on_the_results": {"notes": ["Spin–orbit coupling doesn't change the gap in r²SCAN+rVV10 on this structure, and so is taken not to change HSE06's.", "The remaining notes are on the crystal's structure and ground state.", "The magnetic order is undecided, since the lowest states are too close to rank with confidence.", "The gap depends on the order: in r²SCAN+rVV10 and on the same k-points, another state, with a net moment of 1.0 μB per formula unit, has a gap that is 0.13 eV narrower.", "By the formula's charges, its Sb has a partly filled s shell, so in the real crystal those ions may split into two valences, and have no moments. In our tests the lowest forms of BaBiO₃, SrBiO₃ and BiO₂ had two Bi sites and no moments."]}, "run_times": {"this_property": ["HSE06 single point with band energies (18 atoms, 32 k-points, bands at 1 k-point, spin-polarised): 1.8 min on 16 vCPUs (Intel Xeon)."]}}